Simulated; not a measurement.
{"material": "amorphous SiO₂/largely crystalline HfO₂ with an oxide layer of 50% C and 50% Y", "family": "dipole layers between amorphous silica and largely crystalline hafnia", "design": {"dopant": "Y", "codopant": "C", "share": 50}, "added_cations_1e14_per_cm2": {"C": 3.63, "Y": 3.63}, "method": "Learned potentials made this structure. NEP89 quenched the two films, and PET-MAD relaxed them, and then, with every mass set to 25 u, melted the middle of the stack at 5000 K, held it at 3200 K for 4.5 ps, cooled it to 1400 K in 9 ps and then to 100 K, and relaxed it. r²SCAN at 500 eV (PAW, Γ point, dipole correction) then relaxed it for up to 12 steps, towards 0.12 eV/Å. Atoms tagged 0 stayed where the potentials put them, and those tagged 2 moved as one body. The undoped stacks' and crystalline oxides' values were calculated beforehand in the DFT code, with the same PAW files. A threshold shift is the vacuum step of a blank, which is the same stack with a layer of HfO₂, less this stack's. In trials with C alone, no chain of bonds joined the silica to the hafnia in 12 of 16 cells. The shift of such a cell is that of two separate faces with the oxide between them, and not of a bonded gate stack. About half of the carbon was free CO₂.", "check_against_measurements": "This method missed its check: for six elements, differences between mean shifts were 0.32 V off, where 0.25 was allowed and predicting no change gives 0.44. That supports a large change's direction, and not its size. The other quantities are unchecked. No measured shift was compared for C. Measured with Y alone, in other stacks: −0.14 V for 0.1 nm of its oxide, and −0.22 V for 0.7 nm (Zheng et al., IEEE Transactions on Electron Devices, 2022).", "limits": "There is no silicon channel, gate metal or fixed charge, and the layer was put at the interface by hand. The potentials have no explicit long-range electrostatics. PET-MAD's energies favour large dipoles more than r²SCAN's do, so it probably exaggerates differences between layers. The slab's free faces can set its gap. The melt's height is fixed by an assumed volume for each oxide, which the added thickness mostly repeats.", "note": "This is one small glass. Its step scatters from glass to glass by 0.6 to 1.2 V, depending on the layer, so only the mean of many is a prediction. A state's shares are as the DFT code divides it among the atoms, and another division would give other shares.", "zero_of_the_shifts": "The blank only adds HfO₂ to HfO₂, which should shift nothing, yet its vacuum step lies 0.26 ± 0.05 V from that of the stack with no layer, for an unknown cause. So the zero of these shifts is unsure by about that much, and those from the blank were mostly more negative than the measured ones.", "threshold_shift_of_all_cells_V": {"mean": -0.481, "standard_error": 0.088, "cells": 124, "mean_from_the_stack_with_no_layer": -0.215}, "r2SCAN": {"vacuum_step_hafnia_less_silica_eV": -0.481, "slab_gap_eV": 4.541, "highest_filled_state_shares": {"Si": 0.0, "O": 0.95, "Hf": 0.04, "Y": 0.01, "C": 0.0}, "lowest_empty_state_shares": {"Si": 0.0, "O": 0.4, "Hf": 0.6, "Y": 0.0, "C": 0.0}, "threshold_shift_V": -0.48, "largest_force_left_eV_per_angstrom": 0.33, "dopants": {"C": {"effective_coordination_number": 2.48, "oxygen_bond_angstrom": 1.222, "share_of_its_oxygens_on_Si": 0.0, "share_of_its_oxygens_on_Hf": 0.4}, "Y": {"effective_coordination_number": 5.02, "oxygen_bond_angstrom": 2.24, "share_of_its_oxygens_on_Si": 0.25, "share_of_its_oxygens_on_Hf": 0.6}}, "Si_O_Si_bridges": 46, "oxygens_on_one_Si": 4, "O_O_bonds": 0}, "structure_from_the_learned_potentials": {"cell_angstrom": [10.5, 10.5, 30.0], "elements": "Si O Si O O Si Si O Si O O O O Si O Si O O O O Si O Si O O Si Si Si O O O O Si O O Si O O O Si O O O Si O Si O O O O O O O Si Si O O O O O O O Si Si Si O Si O O Si O O Hf Hf Hf Hf Hf O O O Hf Hf O Hf Hf O O O O O O Hf O O O O O O Hf Hf O Hf O O O O O O Hf O O O Hf O Hf O Hf Hf O O O O O Hf O Hf O O O O O Hf Hf O Hf Hf O O O O O O O O O O Y O C O O O C O O C O Y O O O Y C O Y O", "tags": "1111001010010000000001011110000101010010101000101011001100011111111100112221222221112211211212121111121211121212221211212212121212211221211121221111111111111111111111", "positions_angstrom": [[6.971, 4.76, 9.202], [5.614, 2.26, 11.934], [0.378, 2.183, 11.097], [1.332, 9.947, 12.909], [0.617, 8.298, 5.874], [5.634, 7.336, 8.554], [4.808, 3.15, 10.848], [6.863, 6.361, 9.004], [0.282, 9.006, 12.147], [8.092, 10.269, 7.95], [0.619, 5.64, 6.009], [4.995, 8.092, 9.832], [3.835, 1.949, 5.383], [0.667, 4.243, 6.839], [4.625, 6.351, 7.728], [8.202, 0.136, 6.355], [4.425, 3.103, 7.625], [7.179, 9.641, 5.544], [0.771, 4.534, 8.438], [8.822, 2.155, 8.584], [4.677, 1.736, 8.463], [5.658, 4.057, 9.82], [8.435, 2.931, 7.217], [2.864, 9.733, 9.788], [9.688, 5.18, 12.499], [2.32, 4.442, 11.634], [5.647, 0.771, 12.572], [1.352, 7.004, 6.47], [7.817, 1.752, 6.233], [5.42, 7.312, 5.382], [9.778, 3.491, 6.517], [0.485, 9.015, 10.519], [3.579, 0.453, 6.026], [7.414, 1.809, 16.634], [2.006, 3.444, 6.407], [3.991, 8.987, 10.731], [9.753, 10.49, 5.875], [1.272, 7.04, 8.103], [3.382, 8.119, 11.914], [5.799, 8.831, 5.948], [4.852, 10.169, 11.63], [2.869, 7.014, 5.921], [1.68, 2.939, 11.738], [7.788, 0.97, 8.998], [6.238, 1.427, 8.787], [0.658, 9.84, 6.371], [7.941, 4.65, 10.487], [2.009, 0.063, 5.817], [10.087, 6.127, 10.068], [0.725, 9.852, 7.98], [8.035, 0.445, 10.476], [9.239, 9.482, 12.397], [3.978, 0.544, 7.604], [3.627, 3.347, 6.229], [0.333, 6.014, 13.306], [0.88, 1.075, 10.016], [5.976, 8.555, 7.541], [4.214, 4.76, 5.63], [7.401, 4.099, 7.74], [1.806, 5.257, 12.973], [0.376, 7.505, 12.745], [4.001, 2.078, 9.912], [9.456, 4.874, 10.913], [0.971, 5.901, 9.25], [8.586, 0.395, 11.996], [3.905, 4.185, 11.706], [1.264, 10.047, 9.532], [10.139, 3.482, 10.5], [4.566, 9.791, 5.465], [4.319, 6.324, 6.126], [9.774, 1.518, 12.119], [2.065, 5.46, 10.382], [6.919, 4.359, 23.086], [9.507, 2.605, 24.185], [4.256, 9.608, 24.177], [2.442, 4.58, 19.03], [9.509, 9.605, 24.182], [8.36, 0.859, 24.61], [5.51, 6.106, 22.602], [2.788, 6.108, 22.797], [1.673, 4.358, 23.089], [5.258, 6.084, 20.4], [3.701, 1.495, 17.368], [0.09, 2.551, 20.394], [9.506, 6.104, 24.184], [5.55, 4.361, 24.561], [9.339, 4.321, 20.817], [1.365, 4.454, 20.842], [0.3, 7.86, 24.551], [5.02, 5.768, 14.714], [6.629, 4.392, 20.962], [1.673, 7.859, 23.081], [4.149, 1.002, 20.375], [8.358, 4.358, 24.613], [6.555, 2.697, 18.991], [0.299, 4.354, 24.559], [6.793, 4.901, 13.498], [1.437, 0.841, 20.964], [4.52, 1.95, 15.67], [2.754, 0.745, 18.994], [1.677, 2.576, 19.047], [6.922, 7.853, 23.083], [2.924, 7.547, 14.988], [2.786, 2.61, 22.801], [6.643, 0.808, 20.926], [3.396, 3.199, 14.871], [9.208, 5.83, 18.795], [0.261, 2.6, 22.603], [5.383, 2.581, 20.556], [8.04, 6.104, 22.791], [6.661, 7.81, 20.907], [5.507, 2.616, 22.601], [6.923, 0.858, 23.083], [2.786, 9.609, 22.789], [2.729, 7.923, 19.324], [5.549, 0.86, 24.55], [0.18, 9.633, 20.539], [5.44, 9.546, 20.403], [8.36, 7.851, 24.61], [9.018, 8.003, 17.382], [8.035, 2.61, 22.796], [3.109, 7.862, 24.608], [6.862, 9.461, 18.892], [4.256, 2.61, 24.187], [1.454, 7.891, 20.989], [1.67, 0.858, 23.083], [1.876, 4.753, 17.113], [3.109, 0.857, 24.608], [1.409, 9.647, 18.954], [0.258, 9.609, 22.597], [5.55, 7.859, 24.554], [7.917, 7.691, 18.96], [7.936, 4.27, 19.247], [3.109, 4.362, 24.618], [4.258, 6.109, 24.187], [10.398, 6.064, 20.548], [5.509, 9.604, 22.594], [9.268, 2.758, 18.876], [1.213, 6.326, 19.034], [4.136, 4.124, 20.17], [0.265, 6.104, 22.604], [9.479, 0.672, 20.26], [0.3, 0.853, 24.557], [8.032, 9.606, 22.801], [7.757, 4.022, 16.996], [4.811, 0.659, 13.999], [3.215, 9.405, 13.6], [2.808, 9.553, 15.901], [2.605, 8.31, 16.007], [2.081, 7.747, 17.037], [0.732, 1.894, 15.449], [4.175, 7.847, 20.763], [5.905, 5.31, 14.127], [9.417, 7.969, 20.331], [6.008, 3.306, 15.842], [0.106, 1.18, 16.115], [7.224, 0.518, 12.888], [2.616, 5.136, 15.215], [3.777, 6.21, 18.895], [3.976, 9.491, 18.886], [6.64, 6.06, 18.923], [7.893, 0.972, 18.755], [7.114, 3.044, 16.522], [0.357, 5.917, 14.909], [0.016, 6.506, 17.099], [10.004, 0.447, 16.781]]}, "structure_after_r2SCAN": {"cell_angstrom": [10.5, 10.5, 30.0], "elements": "Si O Si O O Si Si O Si O O O O Si O Si O O O O Si O Si O O Si Si Si O O O O Si O O Si O O O Si O O O Si O Si O O O O O O O Si Si O O O O O O O Si Si Si O Si O O Si O O Hf Hf Hf Hf Hf O O O Hf Hf O Hf Hf O O O O O O Hf O O O O O O Hf Hf O Hf O O O O O O Hf O O O Hf O Hf O Hf Hf O O O O O Hf O Hf O O O O O Hf Hf O Hf Hf O O O O O O O O O O Y O C O O O C O O C O Y O O O Y C O Y O", "tags": "1111001010010000000001011110000101010010101000101011001100011111111100112221222221112211211212121111121211121212221211212212121212211221211121221111111111111111111111", "positions_angstrom": [[6.972, 4.76, 9.196], [5.655, 2.26, 11.901], [0.387, 2.17, 11.092], [1.295, 9.973, 12.839], [0.617, 8.298, 5.874], [5.634, 7.336, 8.554], [4.823, 3.142, 10.835], [6.863, 6.361, 9.004], [0.273, 8.991, 12.101], [8.092, 10.269, 7.95], [0.619, 5.64, 6.009], [4.985, 8.078, 9.828], [3.835, 1.949, 5.383], [0.667, 4.243, 6.839], [4.625, 6.351, 7.728], [8.202, 0.136, 6.355], [4.425, 3.103, 7.625], [7.179, 9.641, 5.544], [0.771, 4.534, 8.438], [8.822, 2.155, 8.584], [4.677, 1.736, 8.463], [5.661, 4.056, 9.806], [8.435, 2.931, 7.217], [2.87, 9.738, 9.764], [9.686, 5.164, 12.474], [2.341, 4.423, 11.604], [5.665, 0.767, 12.537], [1.352, 7.004, 6.47], [7.817, 1.752, 6.233], [5.42, 7.312, 5.382], [9.778, 3.491, 6.517], [0.484, 8.989, 10.476], [3.579, 0.453, 6.026], [6.798, 1.943, 16.244], [2.006, 3.444, 6.407], [4.006, 9.012, 10.719], [9.753, 10.49, 5.875], [1.272, 7.04, 8.103], [3.384, 8.184, 11.916], [5.799, 8.831, 5.948], [4.913, 10.197, 11.537], [2.869, 7.014, 5.921], [1.703, 2.919, 11.71], [7.788, 0.97, 8.998], [6.238, 1.427, 8.787], [0.658, 9.84, 6.371], [7.954, 4.632, 10.461], [2.009, 0.063, 5.817], [10.097, 6.116, 10.059], [0.725, 9.852, 7.98], [8.038, 0.444, 10.469], [9.228, 9.46, 12.35], [3.978, 0.544, 7.604], [3.627, 3.347, 6.229], [0.349, 6.001, 13.245], [0.877, 1.061, 10.008], [5.976, 8.555, 7.541], [4.214, 4.76, 5.63], [7.401, 4.099, 7.74], [1.815, 5.252, 12.912], [0.383, 7.491, 12.684], [3.999, 2.077, 9.907], [9.464, 4.858, 10.895], [0.982, 5.899, 9.247], [8.591, 0.388, 11.987], [3.925, 4.176, 11.69], [1.271, 10.039, 9.525], [10.154, 3.468, 10.49], [4.566, 9.791, 5.465], [4.319, 6.324, 6.126], [9.774, 1.512, 12.108], [2.094, 5.442, 10.349], [6.85, 4.242, 22.88], [9.437, 2.489, 23.979], [4.187, 9.491, 23.972], [2.375, 4.451, 18.863], [9.439, 9.489, 23.976], [8.29, 0.742, 24.404], [5.441, 5.99, 22.396], [2.719, 5.991, 22.591], [1.603, 4.242, 22.883], [5.19, 5.972, 20.204], [3.654, 1.424, 17.2], [0.009, 2.426, 20.189], [9.436, 5.988, 23.978], [5.481, 4.245, 24.355], [9.265, 4.202, 20.624], [1.288, 4.33, 20.65], [0.231, 7.744, 24.345], [4.887, 5.853, 14.166], [6.556, 4.277, 20.761], [1.604, 7.742, 22.875], [4.074, 0.895, 20.152], [8.289, 4.242, 24.407], [6.482, 2.603, 18.789], [0.23, 4.237, 24.353], [6.769, 4.828, 13.278], [1.359, 0.717, 20.747], [4.558, 2.004, 15.602], [2.664, 0.624, 18.787], [1.587, 2.454, 18.853], [6.852, 7.737, 22.877], [2.937, 7.548, 14.865], [2.716, 2.494, 22.595], [6.574, 0.7, 20.7], [3.349, 3.154, 14.715], [9.121, 5.736, 18.625], [0.192, 2.484, 22.397], [5.304, 2.464, 20.36], [7.971, 5.988, 22.585], [6.593, 7.701, 20.695], [5.438, 2.5, 22.396], [6.854, 0.742, 22.877], [2.716, 9.492, 22.584], [2.657, 7.8, 19.134], [5.48, 0.743, 24.344], [0.101, 9.517, 20.337], [5.359, 9.438, 20.195], [8.29, 7.735, 24.404], [8.948, 7.918, 17.199], [7.966, 2.494, 22.59], [3.04, 7.746, 24.402], [6.775, 9.356, 18.682], [4.187, 2.493, 23.981], [1.376, 7.778, 20.786], [1.601, 0.742, 22.877], [1.83, 4.611, 16.954], [3.04, 0.74, 24.403], [1.322, 9.523, 18.743], [0.189, 9.493, 22.391], [5.481, 7.742, 24.348], [7.838, 7.588, 18.769], [7.863, 4.171, 19.073], [3.04, 4.245, 24.412], [4.188, 5.992, 23.981], [10.324, 5.953, 20.364], [5.439, 9.488, 22.388], [9.185, 2.648, 18.669], [1.142, 6.197, 18.858], [4.069, 4.002, 19.974], [0.196, 5.987, 22.398], [9.39, 0.548, 20.028], [0.23, 0.737, 24.351], [7.963, 9.489, 22.595], [7.691, 3.956, 16.811], [4.808, 0.665, 13.939], [3.173, 9.476, 13.587], [2.596, 9.492, 15.832], [2.515, 8.238, 15.887], [2.027, 7.589, 16.885], [-0.085, 2.142, 15.326], [4.108, 7.737, 20.565], [5.83, 5.314, 13.735], [9.344, 7.861, 20.134], [5.63, 3.772, 15.961], [-0.57, 1.354, 16.013], [7.236, 0.513, 12.881], [2.662, 5.111, 15.138], [3.707, 6.088, 18.715], [3.894, 9.375, 18.688], [6.565, 5.954, 18.732], [7.778, 0.874, 18.581], [6.762, 3.247, 16.362], [0.372, 5.892, 14.834], [-0.064, 6.417, 16.956], [9.456, 0.515, 16.68]]}, "run_times": ["melt and quench of 2 cells with the learned potential PET-MAD, 64 runs (166 atoms): 2,106 to 6,745 s each on 4 vCPUs (AMD EPYC, Intel Xeon).", "r²SCAN relaxation, 125 runs (166 atoms): 161 to 999 s each on 16 vCPUs (AMD EPYC, Intel Xeon).", "HSE06 single point, 4 runs (166 atoms): 435 to 1,223 s each on 16 vCPUs (AMD EPYC, Intel Xeon)."]}